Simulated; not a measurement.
{"series": "P on Hf's site in different crystals", "what_changes": "the host, in order of its band gap", "about": "These values are gathered from the members' own records, and the series may have further members that aren't given here. A pair of members is compared in the methods that have both. The methods disagree on it if two put it in opposite orders, each by more than any stated margin, and it's otherwise too close to tell if one is within that margin. Signs are counted likewise. A percentage is null where the mean size is within the margin. Agreement between methods doesn't show that they're right.", "quantities": [{"quantity": "the donor level, at which it stops being positive, in eV below the conduction-band bottom", "methods_and_checks": ["Each member is one guest atom in a supercell at one k-point, corrected for the cell's size, and usually by a larger cell in r²SCAN, which in narrow gaps has four. With VASP its structures were searched for in PBEsol and relaxed in r²SCAN, with rVV10 where that is named. The hybrids HSE06 and DD-RSH-CAM, in our DFT code, start mainly from those and from each other's, and r²SCAN's levels are set against HSE06's band edges, so the three aren't independent. Spin–orbit coupling is left out. Where an element has several sites, members may be on different ones. A value that isn't settled is left out, and the members' own records have further doubts. On 104 measured levels r²SCAN was 14% of the gap off on average, which passed our mark. It missed on 3d metals on a site and in Ge. On 105 measured levels HSE06 was 13% of the gap off on average, which passed our mark. It missed on 3d metals on a site, on interstitials and in Ge. On 98 measured levels DD-RSH-CAM was 16% of the gap off on average, which passed our mark. It missed on 3d metals on a site, on interstitials, in Ge, on single acceptors, on interstitial hydrogen and on 3d metals. The tests of the method as it's run here weren't blind: the calculation, and our rules for which values count, were refined after results on those cases had been seen, though nothing was fitted to them. In earlier blind tests against measurement, all three passed our mark on hydrogen and missed it on single donors, and r²SCAN passed it on 3d metals and missed it on single acceptors. A level in the gap is never negative, so the tally of signs says nothing here."], "members": [{"member": "HfZrO4 (Cmmm)", "note": "It is (+1/−1) in each method.", "r²SCAN": 1.91, "HSE06": 1.82, "DD-RSH-CAM": 2.12}, {"member": "HfZrO4 (P-1)", "note": "It is (+1/−1) in each method.", "r²SCAN": 2.21, "HSE06": 2.17, "DD-RSH-CAM": 2.48}, {"member": "HfZrO4 (P2_1)", "note": "It is (+1/−1) in each method. It was also given starting structures that our other runs suggested, which other members may have lacked.", "r²SCAN": 2.43, "HSE06": 2.37, "DD-RSH-CAM": 2.62}, {"member": "HfO2 (P2_1/c)", "note": "It is (+1/−1) in each method. It was also given starting structures that our other runs suggested, which other members may have lacked.", "r²SCAN": 2.64, "HSE06": 2.52, "DD-RSH-CAM": 2.85}, {"member": "HfO2 (Pca2_1)", "note": "It is (+1/−1) in each method. It was also given starting structures that our other runs suggested, which other members may have lacked.", "r²SCAN": 2.87, "HSE06": 2.75, "DD-RSH-CAM": 2.98}, {"member": "HfSiO4 (I4_1/amd)", "note": "It is (+1/−1) in each method.", "r²SCAN": 4.56, "HSE06": 4.44, "DD-RSH-CAM": 5.04}], "agreement": {"margin": 0.05, "all methods": {"on_each_member's_sign": {"agree": 6, "disagree": 0}, "on_each_pair's_order": {"agree": 15, "disagree": 0}}, "HSE06 against r²SCAN": {"on_each_member's_sign": {"agree": 6, "disagree": 0}, "on_each_pair's_order": {"agree": 15, "disagree": 0}, "mean_difference": -0.0917, "mean_absolute_difference_as_percent_of_the_mean_size": 3.3, "mean_absolute_difference_in_changes_between_members_as_percent_of_their_mean_size": 4.0}, "DD-RSH-CAM against r²SCAN": {"on_each_member's_sign": {"agree": 6, "disagree": 0}, "on_each_pair's_order": {"agree": 15, "disagree": 0}, "mean_difference": 0.245, "mean_absolute_difference_as_percent_of_the_mean_size": 8.8, "mean_absolute_difference_in_changes_between_members_as_percent_of_their_mean_size": 13.5}}}, {"quantity": "the acceptor level, at which it turns negative, in eV above the valence-band top", "methods_and_checks": ["Each member is one guest atom in a supercell at one k-point, corrected for the cell's size, and usually by a larger cell in r²SCAN, which in narrow gaps has four. With VASP its structures were searched for in PBEsol and relaxed in r²SCAN, with rVV10 where that is named. The hybrids HSE06 and DD-RSH-CAM, in our DFT code, start mainly from those and from each other's, and r²SCAN's levels are set against HSE06's band edges, so the three aren't independent. Spin–orbit coupling is left out. Where an element has several sites, members may be on different ones. A value that isn't settled is left out, and the members' own records have further doubts. On 104 measured levels r²SCAN was 14% of the gap off on average, which passed our mark. It missed on 3d metals on a site and in Ge. On 105 measured levels HSE06 was 13% of the gap off on average, which passed our mark. It missed on 3d metals on a site, on interstitials and in Ge. On 98 measured levels DD-RSH-CAM was 16% of the gap off on average, which passed our mark. It missed on 3d metals on a site, on interstitials, in Ge, on single acceptors, on interstitial hydrogen and on 3d metals. The tests of the method as it's run here weren't blind: the calculation, and our rules for which values count, were refined after results on those cases had been seen, though nothing was fitted to them. In earlier blind tests against measurement, all three passed our mark on hydrogen and missed it on single donors, and r²SCAN passed it on 3d metals and missed it on single acceptors. A level in the gap is never negative, so the tally of signs says nothing here."], "members": [{"member": "HfZrO4 (Cmmm)", "note": "It is (+1/−1) in each method.", "r²SCAN": 3.39, "HSE06": 3.54, "DD-RSH-CAM": 4.4}, {"member": "HfZrO4 (P-1)", "note": "It is (+1/−1) in each method.", "r²SCAN": 3.16, "HSE06": 3.28, "DD-RSH-CAM": 4.05}, {"member": "HfZrO4 (P2_1)", "note": "It is (+1/−1) in each method. It was also given starting structures that our other runs suggested, which other members may have lacked.", "r²SCAN": 3.28, "HSE06": 3.37, "DD-RSH-CAM": 4.1}, {"member": "HfO2 (P2_1/c)", "note": "It is (+1/−1) in each method. It was also given starting structures that our other runs suggested, which other members may have lacked.", "r²SCAN": 3.04, "HSE06": 3.2, "DD-RSH-CAM": 4.0}, {"member": "HfO2 (Pca2_1)", "note": "It is (+1/−1) in each method. It was also given starting structures that our other runs suggested, which other members may have lacked.", "r²SCAN": 3.22, "HSE06": 3.34, "DD-RSH-CAM": 4.14}, {"member": "HfSiO4 (I4_1/amd)", "note": "It is (+1/−1) in each method.", "r²SCAN": 2.68, "HSE06": 2.81, "DD-RSH-CAM": 3.85}], "agreement": {"margin": 0.05, "all methods": {"on_each_member's_sign": {"agree": 6, "disagree": 0}, "on_each_pair's_order": {"agree": 12, "disagree": 0, "too_close_to_tell": 3}}, "HSE06 against r²SCAN": {"on_each_member's_sign": {"agree": 6, "disagree": 0}, "on_each_pair's_order": {"agree": 14, "disagree": 0, "too_close_to_tell": 1}, "mean_difference": 0.128, "mean_absolute_difference_as_percent_of_the_mean_size": 4.1, "mean_absolute_difference_in_changes_between_members_as_percent_of_their_mean_size": 10.4}, "DD-RSH-CAM against r²SCAN": {"on_each_member's_sign": {"agree": 6, "disagree": 0}, "on_each_pair's_order": {"agree": 12, "disagree": 0, "too_close_to_tell": 3}, "mean_difference": 0.962, "mean_absolute_difference_as_percent_of_the_mean_size": 30.7, "mean_absolute_difference_in_changes_between_members_as_percent_of_their_mean_size": 49.7}}}, {"quantity": "formation energy from the elements at 0 K, with the Fermi level in mid-gap, in eV", "methods_and_checks": ["The guest comes from its element at 0 K, and any atom that it replaces returns to its own, so no compound limits their chemical potentials. The Fermi level is in the middle of HSE06's gap, and each method has its own lowest charge there. The elements have r²SCAN's structures and magnetic orders in each method, but for weak moments and moves worth under 0.05 eV, and any change that r²SCAN found in a larger supercell is added in each. Unless it's noted otherwise, the r²SCAN and rev-vdW-DF2 values are VASP's, shifted by our DFT code's difference from it on single points in r²SCAN. The HSE06 value comes from the same code and supercells as its levels, with no dispersion forces. The rev-vdW-DF2 value comes from single points in VASP on r²SCAN's structures and spins, at each charge within 0.5 eV of the lowest in r²SCAN. HSE06's and rev-vdW-DF2's formation energies haven't been checked against measurements."], "members": [{"member": "HfZrO4 (Cmmm)", "note": "HSE06's value rests on elemental Hf, and a hybrid is poorly suited to a metal with partly filled d bands. The shift of VASP's values is 0.30 eV downwards.", "r²SCAN": 6.78, "HSE06": 6.46, "rev-vdW-DF2": 6.64}, {"member": "HfZrO4 (P-1)", "note": "HSE06's value rests on elemental Hf, and a hybrid is poorly suited to a metal with partly filled d bands. The shift of VASP's values is 0.21 eV downwards.", "r²SCAN": 6.63, "HSE06": 6.28, "rev-vdW-DF2": 6.65}, {"member": "HfZrO4 (P2_1)", "note": "HSE06's value rests on elemental Hf, and a hybrid is poorly suited to a metal with partly filled d bands. The shift of VASP's values is 0.21 eV downwards. It was also given starting structures that our other runs suggested, which other members may have lacked.", "r²SCAN": 6.89, "HSE06": 6.54, "rev-vdW-DF2": 6.88}, {"member": "HfO2 (P2_1/c)", "note": "The charge in mid-gap is +1 in r²SCAN, +1 in HSE06, −1 in rev-vdW-DF2. HSE06's value rests on elemental Hf, and a hybrid is poorly suited to a metal with partly filled d bands. The shift of VASP's values is 0.25 eV downwards. It was also given starting structures that our other runs suggested, which other members may have lacked.", "r²SCAN": 7.04, "HSE06": 6.64, "rev-vdW-DF2": 6.95}, {"member": "HfO2 (Pca2_1)", "note": "The charge in mid-gap is +1 in r²SCAN, +1 in HSE06, −1 in rev-vdW-DF2. HSE06's value rests on elemental Hf, and a hybrid is poorly suited to a metal with partly filled d bands. It was also given starting structures that our other runs suggested, which other members may have lacked.", "r²SCAN": 7.31, "HSE06": 6.9, "rev-vdW-DF2": 7.11}, {"member": "HfSiO4 (I4_1/amd)", "note": "HSE06's value rests on elemental Hf, and a hybrid is poorly suited to a metal with partly filled d bands.", "r²SCAN": 10.1, "HSE06": 9.9, "rev-vdW-DF2": 9.42}], "agreement": {"margin": 0.1, "all methods": {"on_each_member's_sign": {"agree": 6, "disagree": 0}, "on_each_pair's_order": {"agree": 12, "disagree": 0, "too_close_to_tell": 3}}, "HSE06 against r²SCAN": {"on_each_member's_sign": {"agree": 6, "disagree": 0}, "on_each_pair's_order": {"agree": 13, "disagree": 0, "too_close_to_tell": 2}, "mean_difference": -0.338, "mean_absolute_difference_as_percent_of_the_mean_size": 4.5, "mean_absolute_difference_in_changes_between_members_as_percent_of_their_mean_size": 6.8}, "rev-vdW-DF2 against r²SCAN": {"on_each_member's_sign": {"agree": 6, "disagree": 0}, "on_each_pair's_order": {"agree": 13, "disagree": 0, "too_close_to_tell": 2}, "mean_difference": -0.183, "mean_absolute_difference_as_percent_of_the_mean_size": 2.5, "mean_absolute_difference_in_changes_between_members_as_percent_of_their_mean_size": 21.6}}}]}